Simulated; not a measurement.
{"formula": "MnCO3", "space_group": "R-3c", "property": "the elastic constants, and the bulk, shear and Young's moduli, in a hybrid", "method": {"name": "small strains in a hybrid, starting from the crystal as relaxed in B3LYP", "program": "dft", "run_in": "B3LYP", "as_run": ["The DFT code strained the relaxed crystal in B3LYP. Its stresses aren't corrected for its coarse k-mesh, since r²SCAN may not hold this insulator's state."], "by_quantity": ["bulk modulus: B3LYP, Hill's mean"], "in_general": "The crystal is strained slightly along each independent direction, in the hybrid that relaxed it and its own magnetic order. Each cell's atoms are relaxed on a coarse k-mesh, and r²SCAN's change of stress on a fine one corrects for that, except in a magnetic or correlated insulator, or where a strain nearly closes r²SCAN's gap. The moduli are Hill's means at 0 K. The DFT code relaxes the crystal and each strained cell's atoms, and gives the stresses. Our own scripts combine them and fit the constants."}, "caution": "Some of these results are doubtful; see the notes after them.", "structure": {"cell": {"a": 4.807, "c": 15.878}, "sites": [["Mn", "6b", 0, 0, 0], ["C", "6a", 0, 0, 0.25], ["O", "18e", 0.2672, 0, 0.25]], "relaxed_in": "B3LYP", "starting_structure": "a measured one from the Crystallography Open Database"}, "values": {"bulk_modulus_in_GPa": 103, "shear_modulus_in_GPa": 45, "Young's_modulus_in_GPa": 118}, "notes_on_the_results": {"notes": ["The DFT code strained the relaxed crystal in B3LYP. Its stresses aren't corrected for its coarse k-mesh, since r²SCAN may not hold this insulator's state.", "Elastic constants in GPa (atoms relaxed under strains of about 1%, x along a and y in the plane of a and b): C₁₁ = 203, C₁₂ = 86.7, C₁₃ = 66.1, C₃₃ = 121, C₄₄ = 38.3, C₁₄ = 12.6.", "A polycrystal, by Hill's mean: bulk modulus 103 GPa, shear modulus 45.0 GPa, Young's modulus 118 GPa, Poisson's ratio 0.31."]}, "run_times": {"this_calculation": ["B3LYP relaxation in a fixed cell for the elastic constants, 5 runs (10 atoms, 36 k-points, spin-polarised): from 33 s (2 steps) to 3.2 min (6 steps) on 16 vCPUs (Intel Xeon), summing to 9.8 min."]}}